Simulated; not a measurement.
{"formula": "Rb6Ge2O7", "space_group": "P2_1/c", "property": "effective masses", "method": {"name": "r²SCAN without spin–orbit coupling or phonons, as the bare bands' conductivity masses, averaged over each edge's carriers at 300 K", "program": "The DFT code and BoltzTraP2 26.3.1", "known_error": "We have no test on bands as narrow as its holes', whose masses depend strongly on the functional, and whose real carriers often hop as small polarons, while in our tests the electrons' masses of 12 semiconductors were 8% off HSE06's."}, "notes": ["A carrier's mass is the harmonic mean over directions.", "The distance to the next band is the least at one k-point, among the states within 0.1 eV of the edge.", "A density-of-states mass gives the effective density of states at 300 K, and can lie under the conductivity mass where a band isn't parabolic.", "The remaining notes are on the crystal's structure and ground state.", "The gap in r²SCAN is typically 20 to 30% too narrow, by our tests."], "structure": {"cell": {"a": 6.833, "b": 9.439, "c": 11.531, "beta": 124.71}, "sites": [["Rb", "4e", 0.1019, 0.2155, 0.2207], ["Rb", "4e", 0.2932, 0.5257, 0.0453], ["Rb", "4e", 0.465, 0.1475, 0.0829], ["Ge", "4e", 0.1773, 0.638, 0.6285], ["O", "2a", 0, 0, 0], ["O", "4e", 0.0076, 0.2123, 0.4351], ["O", "4e", 0.2409, 0.5829, 0.7914], ["O", "4e", 0.4338, 0.6599, 0.6299]], "relaxed_in": "r²SCAN", "starting_structure": "a calculated one from the Materials Project"}, "values": {"electron_mass_mₑ": 0.41, "electron_masses_by_direction_mₑ": {"at 16° from the normal to the ab plane": 0.4, "at 16° from a": 0.42, "along b": 0.43}, "electron_density_of_states_mass_mₑ": 0.41, "effective_density_of_conduction_states_at_300_K_per_cm3": 6.6e+18, "conduction_bottom_at": "Γ", "distance_to_the_next_conduction_band_eV": 1.65, "hole_mass_mₑ": 5.6, "hole_masses_by_direction_mₑ": {"at 4° from c": 4.2, "along b": 4.2, "at 4° from the normal to the bc plane": 16}, "hole_density_of_states_mass_mₑ": 4.9, "effective_density_of_valence_states_at_300_K_per_cm3": 2.7e+20, "valence_top_at": "Γ", "distance_to_the_next_valence_band_eV": 0.0}, "ground_state": {"method": "r²SCAN", "program": "dft", "energy_above_hull_meV_per_atom": 0, "magnetic_order": "none"}, "run_times": {"this_property": ["r²SCAN single point with band energies, 6 runs (30 atoms, 16 k-points): from 16 s (bands at 32 k-points) to 98 s (bands at 193 k-points) on 16 vCPUs, summing to 4.8 min.", "BoltzTraP2, band interpolation and Boltzmann transport (30 atoms, 13 bands, 490 irreducible k-points): 22 s on 4 vCPUs (AMD EPYC).", "Together these used 77 vCPU-minutes."]}}